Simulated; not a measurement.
{"formula": "Ag3MgF6", "space_group": "P2_1/c", "property": "lattice thermal conductivity", "of": {"temperature_K": 300}, "method": {"name": "the phonons' Boltzmann equation with three-phonon, four-phonon and isotope scattering but none by spins, and wave-like tunnelling between branches, on forces from r²SCAN", "program": "The DFT code, phono3py 4.13 and FourPhonon 1.3, with our own scripts for the force constants", "known_error": "In our tests near 300 K, some in PBEsol, crystals that were too anharmonic for this method or had imaginary modes came out at 0.3 to 4 times the measured value."}, "notes": ["The crystal is taken as perfectly ordered, and any mixing of its elements on one kind of site, as in a solid solution, would usually lower the conductivity, and greatly if their masses differ widely.", "The forces are those of the ferromagnetic state that was calculated, at 0 K. Heat that the spins carry is left out, and so is their scattering of phonons. That scattering would lower the lattice's part, above all where the spins are disordered. In our test at 300 K, MnF₂, MnO and MnTe, and NiO and Fe₂O₃ with a U, came out at 0.7 to 1.4 times their measured conductivities, but Cr₂O₃ at 3.4 times.", "An element's sites are numbered in the order in which the structure lists them.", "Wavevectors q are in the reciprocal axes of the conventional cell.", "The remaining notes are on the crystal's structure and ground state.", "r²SCAN can choose the wrong magnetic order, or give one to a crystal that really has none."], "caution": "Some of these results are doubtful; see the notes after them.", "values": {"conductivity_W_per_m_K": null}, "structure": {"cell": {"a": 5.428, "b": 5.624, "c": 10.036, "beta": 119.5}, "sites": [["Ag", "2a", 0, 0, 0], ["Ag", "4e", 0.2674, 0.0531, 0.7569], ["Mg", "2d", 0.5, 0, 0.5], ["F", "4e", 0.1897, 0.0346, 0.2897], ["F", "4e", 0.2644, 0.697, 0.0611], ["F", "4e", 0.3717, 0.2076, 0.0625]], "relaxed_in": "r²SCAN", "starting_structure": "a calculated one from the Alexandria database"}, "ground_state": {"method": "r²SCAN", "program": "dft", "energy_above_hull_meV_per_atom": 28, "magnetic_order": "ferromagnetic", "kind_of_order_is_decided_in_this_method": false}, "notes_on_the_results": {"notes": ["The conductivity isn't settled, since at 300 K the calculated widths of its phonons are on average 12.6% of their frequencies, and we trust this perturbation theory only up to 8%. The fitted force constants give no imaginary phonon.", "The solution itself came to 0.85 W/(m K), as a mean over directions. That and the figures below may be far off, and count as no values. In our tests, crystals that were too anharmonic mostly came out at 0.4 to 0.9 times their measured conductivities, but CuI at 4 times. The force constants were fitted to the forces in 68 randomly displaced supercells, with Born charges found by perturbation theory with PBEsol+U, on the crystal as relaxed in that, with a U of 5 eV on Ag.", "By direction, the solution came to 0.96 W/(m K) along a, 0.99 along b and 0.66 along c, and its principal values are 0.61, 0.96 and 0.99. The lowest lies 8° from the normal to a and b.", "The heat capacity is 2.79 MJ/(m³ K). In displacements as large as classical thermal motion's, the cubic forces are 29% of the harmonic ones. The strongest bonds set that figure, which says little of a loosely held atom. Over all the modes, most of which carry little heat, the phonons' widths are on average 12.6% of their frequencies. Four-phonon collisions make 23% of the scattering of those that carry the heat.", "Half of the heat is carried by phonons below 40 cm⁻¹, and nine tenths below 352, in a spectrum that reaches 501. Half is carried by free paths of over 1.4 nm, in modes that hold 1.9% of the heat capacity. Half is carried by phonons that are faster than 1.5 km/s, and half by those that live longer than 1.3 ps. These medians follow whichever modes still carry the heat, so more scattering can raise them.", "By frequency, in steps of 50 cm⁻¹ from zero, the shares of the heat are 58, 15, 6, 3, 3, 1, 4, 5 and 4%, with 2% above 450. By branch, counted from the lowest at each wavevector, the first 6 carry 19, 21, 12, 4, 3 and 2%, and the other 54 together 39%.", "These are the 8 modes with the largest shares of the heat on this mesh of 315 wavevectors, each with its number of equivalent wavevectors, its frequency, speed and lifetime, and their joint share: branch 3 at q = (0, 0, 1/5), ×2, 29 cm⁻¹, 3.5 km/s, 7.7 ps, 4.5%; branch 3 at q = (1/9, 0, −1/5), ×2, 28 cm⁻¹, 3.5 km/s, 5.3 ps, 3.0%; branch 2 at q = (0, 0, 1/5), ×2, 14 cm⁻¹, 1.9 km/s, 16 ps, 2.9%; branch 2 at q = (0, 1/7, 0), ×2, 19 cm⁻¹, 2.1 km/s, 9.5 ps, 2.4%; branch 2 at q = (1/9, 0, 0), ×2, 18 cm⁻¹, 2.2 km/s, 9.2 ps, 2.2%; branch 1 at q = (0, 1/7, 0), ×2, 13 cm⁻¹, 1.6 km/s, 13 ps, 2.0%; branch 2 at q = (1/9, 1/7, −1/5), ×4, 23 cm⁻¹, 1.9 km/s, 6.2 ps, 2.0%; branch 2 at q = (1/9, 0, −1/5), ×2, 15 cm⁻¹, 1.9 km/s, 10 ps, 1.9%. The modes nearest Γ also stand for the longer waves that the mesh misses, so their shares, and those of the lowest frequencies, depend on the mesh. The four-phonon rates are sampled at random, so the lifetime and share of a mode that is scattered mostly that way can be far off.", "It would be 13% higher without four-phonon scattering, the same with one isotope of each element, and the same by relaxation times, which treat every collision as resisting the flow. Tunnelling between modes gives 59% of it, or 0.50 W/(m K), which is left out of the shares of the heat above. Our own correction for the longest sound waves, which phono3py's mesh samples poorly, gives 5% of the conductivity. In grains of 100 nm, whose walls scatter every phonon, it is 0.83 W/(m K), or 98% as much. That includes 0.50 W/(m K) of tunnelling, which was calculated again with the walls' scattering added to the modes' widths. Of the heat in those grains, tunnelling aside, half is carried below 44 cm⁻¹ and nine tenths below 359, and the lowest three branches carry 49%. With tunnelling, the conductivity within such a grain is 0.93 W/(m K) along a, 0.97 along b and 0.63 along c. Tunnelling isn't calculated again for the mean values without four-phonon scattering and with one isotope of each element, but is held at 0.50 W/(m K).", "By the fitted force constants, the lowest optical mode at Γ is 41 cm⁻¹, with 79% of its kinetic energy on Ag (56% on Ag2 and 23% on Ag1) and 17% on F; and the lowest mode of the waves that double the cell, at q = (1/2, 0, 0), is 12 cm⁻¹, with 67% of its kinetic energy on Ag (53% on Ag2 and 14% on Ag1) and 33% on F (16% on F1). Under 40 cm⁻¹ the fit can be off by tens of cm⁻¹, and can hide a weak instability. A mode can be low because its atoms are heavy, so these shares needn't show which atom is held most loosely.", "At 300 K its phonons are strongly damped. Heat then also shifts their frequencies, which is left out, and can change the value by a third or more.", "Its harmonic spectrum, by frozen waves, leaves it unsettled whether any mode is imaginary. The lowest came out at 2i cm⁻¹ at q = (1/2, 0, 0).", "The remaining notes are on the crystal's structure and ground state.", "The magnetic order is undecided, since the lowest states are too close to rank with confidence.", "The gap depends on the order: in r²SCAN and on the same k-points, another state, with opposed spins and no net moment, has a gap that is 0.07 eV wider.", "Without a U, the gap in r²SCAN of a compound with moments on an open d shell can be several times too narrow."]}, "run_times": {"this_property": ["Drawing of randomly displaced supercells: 2 s on 4 vCPUs (AMD EPYC).", "r²SCAN single point, 74 runs (spin-polarised): from 58 s (60 atoms, 24 k-points) to 7.5 min (100 atoms, 48 k-points) on 16 vCPUs (AMD EPYC), summing to 3.6 h.", "PBEsol+U single point, 4 runs (20 atoms, spin-polarised): from 11 s (24 k-points, light settings) to 18 s (36 k-points) on 4 vCPUs (AMD EPYC), summing to 56 s.", "PBEsol+U single point (20 atoms, 150 k-points, spin-polarised): 17 s on 16 vCPUs (AMD EPYC).", "PBEsol+U search for the lowest filling of the orbitals, 2 runs (20 atoms, 12 k-points, spin-polarised, light settings): 10 to 45 s each on 4 vCPUs (AMD EPYC).", "PBEsol+U relaxation (20 atoms, 36 k-points, spin-polarised, 8 steps): 17 s on 16 vCPUs (AMD EPYC).", "PBEsol+U single point with band energies, 2 runs (20 atoms, 150 k-points, spin-polarised): 17 s (bands at 21 k-points) and 25 s (bands at 66 k-points) on 16 vCPUs (AMD EPYC).", "PBEsol+U DFPT permittivity and Born charges with their ground state (20 atoms, 90 k-points, further k-points of its own for the field's response, spin-polarised): 74 s on 16 vCPUs (AMD EPYC).", "phono3py and FourPhonon, phonon Boltzmann transport with three-phonon scattering and randomly sampled four-phonon processes, after a fit of force constants to given forces (20 atoms, 315 three-phonon q-points): 5.7 min on 16 vCPUs (AMD EPYC).", "Together these used 59 vCPU-hours."]}}